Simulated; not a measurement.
{"formula": "Sr2EuSbO6", "space_group": "R-3", "property": "refractive index and optical absorption", "method": {"name": "r²SCAN by independent particles, moved to HSE06's gap, without excitons, local fields, phonons or spin–orbit coupling", "program": "dft", "known_error": "We have no test on magnets, and in our tests on 54 other crystals with direct gaps over 1.2 eV, it missed the refractive index measured below the gap by 3% on average."}, "notes": ["Spin–orbit coupling, which is left out, splits a partly filled f shell, and may change the gap and this spectrum markedly.", "The onsets share the error of HSE06's gap. We have no test on trivalent europium, whose empty 4f level may set the gap, and in our tests on three chalcogenides of divalent europium, whose gaps start from 4f levels, HSE06 was 1 to 1.5 eV narrower than the measured gap.", "Coordinates of k are in the reciprocal axes of the conventional cell.", "The remaining notes are on the crystal's structure and ground state.", "r²SCAN puts Eu's filled 4f levels too high, which narrows the gap of a compound of divalent Eu or closes it, and its volume can be 5% too small. It also binds trivalent Eu too weakly, by about 0.6 eV for each Eu atom beyond its usual error, in our test against measurement.", "Beside the open 4f shell of trivalent Ce, Eu or Yb, the gap in r²SCAN usually opens at the 4f levels, and was 4 to 8 times too narrow in our tests on five oxides.", "r²SCAN can choose the wrong magnetic order, or give one to a crystal that really has none."], "caution": "Some of these results are doubtful; see the notes after them.", "values": {"refractive_index_at_long_wavelengths": 1.82, "electronic_permittivity": 3.3, "refractive_index_at_589_nm": 1.84, "refractive_index_at_589_nm_by_polarisation": {"across c": 1.84, "along c": 1.83}, "birefringence_at_long_wavelengths": 0.012, "birefringence_at_589_nm": 0.009, "abbe_number": 46, "onset_of_direct_absorption_at_1_per_μm_eV": 3.86, "onset_above_band_gap_eV": 0.22, "onset_of_direct_absorption_at_10_per_μm_eV": 4.07, "direct_absorption_at_589_nm_per_μm": 0, "efficiency_of_an_ideal_solar_cell_0.5_μm_thick_by_direct_absorption_percent": 0.2}, "structure": {"cell": {"a": 5.95, "c": 14.165}, "sites": [["Sr", "6c", 0, 0, 0.2567], ["Eu", "3a", 0, 0, 0], ["Sb", "3b", 0, 0, 0.5], ["O", "18f", 0.0297, 0.4378, 0.2474]], "relaxed_in": "r²SCAN", "starting_structure": "a guess, made by putting other elements into a structure that a learned potential had relaxed, and scaling its cell"}, "ground_state": {"method": "r²SCAN", "program": "dft", "energy_above_hull_meV_per_atom": 8, "magnetic_order": "ferromagnetic", "kind_of_order_is_decided_in_this_method": false}, "notes_on_the_results": {"notes": ["Every transition is moved up by 3.17 eV, which makes the least direct gap 3.80 eV, as in HSE06. The band gap in HSE06 is 3.64 eV, and without phonons nothing is absorbed between the two.", "The transition across r²SCAN's least direct gap, at the zone-boundary point k = (0, 0, 1.5), is forbidden or nearly so: its Kane energy 2|p|²/m is under 0.01 eV. No transition at that point up to 3.0 eV higher has a mean Kane energy of 1 eV.", "Some polarisation reaches 1 per μm at 3.85 eV, and at 3.93 eV all of them do, a spread of 0.08 eV. By axis, it is first reached at 3.85 eV across c and 3.93 eV along c.", "Up to 11 eV, the mean ε₂, smoothed by 0.1 eV, has peaks of 0.61 at 4.1 eV, 0.68 at 5.5 eV, 0.62 at 6.3 eV and 3.5 at 9.6 eV.", "The shift exceeds the gap that it corrects, so the strength of the absorption near the edge is uncertain. Where that absorption is strong, the index is uncertain too, even at long wavelengths. In a magnet one shift for all transitions is crude, and those within an ion's own shell, which colour many such crystals, are missing. If p, d or f levels of Sb form a band edge, spin–orbit coupling mixes them, which can brighten a weak or forbidden transition, though not one that parity forbids, and can shrink the spread between polarisations. r²SCAN misplaces the f levels of Eu, so the transitions from or to them are unreliable.", "The remaining notes are on the crystal's structure and ground state.", "The crystal lies 8 meV per atom above another structure of this formula, one built by analogy with a form of Sr₂SmSbO₆, in space group P2_1/c.", "Its Eu has a moment of about 6 μB, which marks it as trivalent, or nearly so. The real trivalent ion has no moment in its ground state, since its orbital moment, which is left out here, cancels its spin. r²SCAN also puts its one empty majority-spin 4f level at or just above the Fermi level, which closes any real gap or makes it far too narrow.", "The magnetic order is undecided, since the lowest states are too close to rank with confidence.", "The gap depends on the order: in r²SCAN and on the same k-points, another state, with opposed spins and no net moment, has a gap that is 0.13 eV wider."]}, "run_times": {"this_property": ["HSE06 single point with band energies (10 atoms, 4×4×4 k-mesh, bands at 1 k-point, spin-polarised): 17 s on 16 vCPUs (AMD EPYC).", "r²SCAN single point with independent-particle optics (10 atoms, 400 k-points, 101 bands, k·p interpolation between the k-points, spin-polarised): 43 s on 16 vCPUs (Intel Xeon).", "r²SCAN single point with independent-particle optics (10 atoms, 400 k-points, 1 k-point for the optics, 36 empty bands, spin-polarised): 44 s on 16 vCPUs (Intel Xeon).", "Together these used 28 vCPU-minutes."]}}